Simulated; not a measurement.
{"formula": "Ba4Nb14O23", "space_group": "Cmmm", "property": "surface energy and work function", "of": {"face": "(1 0 0)", "termination": "Ba2Nb3O8, with Nb8O7 at 2.07 Å beneath it as cut"}, "method": {"name": "r²SCAN on a slab", "program": "dft", "known_error": "In our r²SCAN tests, work functions were 0.2 eV too low on average and up to 0.7 (37 faces of 16 crystals), and five elements' mean surface energies within 21% of measurement; compounds' are untested."}, "notes": ["The surface stress is rough: in our test on one face of a metal, it went from 0.8 to 1.9 N/m with the mesh and the thickness.", "The cut breaks 18.5 Ba–O (2.84 to 2.92 Å) and 6.9 Nb–O (2.17 to 2.19 Å) bonds per nm², for the two new faces together.", "The slab is bare and stoichiometric. A learned potential (PET-OMat) chose its cut and starting positions, from which r²SCAN relaxed it. A reconstruction may have been missed, and no other thickness was tried."], "values": {"surface_energy_J_per_m2": 0.94, "work_function_eV": 2.09, "tensile_surface_stress_averaged_over_directions_N_per_m": 2.3, "outer_atoms_move_out_from_slab_middle_A": {"Nb": 0.0, "O": {"least": -0.07, "greatest": 0.05}, "Ba": -0.2}}, "structure": {"cell": {"a": 12.471, "b": 20.834, "c": 4.154}, "sites": [["Ba", "8p", 0.1692, 0.3981, 0], ["Nb", "2a", 0, 0, 0], ["Nb", "2c", 0.5, 0, 0.5], ["Nb", "4h", 0.1632, 0, 0.5], ["Nb", "4i", 0, 0.2034, 0], ["Nb", "4j", 0, 0.099, 0.5], ["Nb", "4j", 0, 0.2975, 0.5], ["Nb", "8q", 0.1598, 0.201, 0.5], ["O", "2b", 0.5, 0, 0], ["O", "4g", 0.1706, 0, 0], ["O", "4h", 0.339, 0, 0.5], ["O", "4i", 0, 0.1002, 0], ["O", "4i", 0, 0.3039, 0], ["O", "4j", 0, 0.4045, 0.5], ["O", "8p", 0.1668, 0.1962, 0], ["O", "8q", 0.1665, 0.3014, 0.5], ["O", "8q", 0.1699, 0.0996, 0.5]], "relaxed_in": "r²SCAN", "starting_structure": "a measured one from the Crystallography Open Database", "slab": {"atoms": 82, "thickness_A": 12.5, "surface_cell": {"a": 4.15, "b": 20.83, "gamma": 90.0}}}, "ground_state": {"method": "r²SCAN", "program": "dft", "energy_above_hull_meV_per_atom": 0, "magnetic_order": "none"}, "run_times": {"this_property": ["The learned potential PET-OMat, first guess at the structure, which DFT may not use (41 atoms): 11 s on 4 vCPUs (AMD EPYC).", "The learned potential PET-OMat, screening and relaxations of candidate slabs, 4 runs: from 70 s (at most 112 atoms, 1 face) to 3.6 min (at most 200 atoms, 9 faces) on 16 vCPUs, summing to 10 min.", "r²SCAN relaxation in a fixed cell, 3 runs (cell with vacuum, 8 steps): from 4.6 min (41 atoms, 27 k-points) to 32 min (82 atoms, 18 k-points) on 16 vCPUs, summing to 43 min.", "r²SCAN single point, 6 runs: from 1.9 min (41 atoms, 462 k-points) to 3.6 min (41 atoms, 70 k-points, cell with vacuum) on 16 vCPUs, summing to 17 min.", "Together these used 19 vCPU-hours.", "These runs were for 3 cuts of its faces together."]}}